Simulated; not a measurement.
{"formula": "Sr2Au6GeSi", "space_group": "Pmmn", "property": "relaxed structure and formation energy", "method": {"name": "r²SCAN", "program": "dft", "known_error": "On alloys and other crystals with few anions or none in our tests, it missed measured formation enthalpies by 0.05 eV per atom and volumes by 1.5% on average. Its competing phases and elements may have used any of our builds. Put on one zero, their energies agreed within 0.13 meV per atom in nine of ten, but about one magnetic run in fifty ended in another state."}, "notes": ["A learned potential took the relaxation's first steps, and DFT finished it. No distortion of lower symmetry was looked for, except any that an order of spins or orbitals brings, so the crystal may be unstable against one.", "The values with spin–orbit coupling rest on a further run, with no atom moved. All the others leave it out.", "The hull is built from a list of measured and predicted phases of these elements, in the same method. Most of those were relaxed by a learned potential and then loosely by DFT, which in a few left the potential's cell as it was.", "In our tests the cohesive energies of 22 transition metals missed by 0.4 eV per atom on average, and a compound carries its elements' errors in proportion.", "The states at the Fermi level are averaged over about 0.1 eV.", "A label such as Au1 counts that element's sites, in the structure's order.", "The formation energy is relative to fcc Sr (ferromagnetic in r²SCAN, unlike the real metal; the moments lower that metal by about 8 meV per Sr atom), fcc Au, diamond Ge and diamond Si.", "Our list of phases has no other structure of this formula, so none was compared."], "structure": {"origin_choice": 2, "cell": {"a": 6.942, "b": 9.17, "c": 7.06}, "sites": [["Sr", "4e", 0.25, 0.5102, 0.2379], ["Au", "4e", 0.25, 0.5002, 0.7358], ["Au", "4f", 0.0511, 0.25, 0.5575], ["Au", "4f", 0.5471, 0.25, 0.092], ["Ge", "2a", 0.25, 0.25, 0.8975], ["Si", "2b", 0.25, 0.75, 0.6002]], "relaxed_in": "r²SCAN", "before_relaxation": {"source": "a calculated one from the Alexandria database", "space_group": "Pmmn", "origin_choice": 2, "cell": {"a": 7.08, "b": 9.3, "c": 7.023}, "sites": [["Sr", "4e", 0.25, 0.5109, 0.2376], ["Au", "4e", 0.25, 0.5003, 0.7339], ["Au", "4f", 0.0522, 0.25, 0.5521], ["Au", "4f", 0.5454, 0.25, 0.0925], ["Ge", "2a", 0.25, 0.25, 0.8955], ["Si", "2b", 0.25, 0.75, 0.6005]]}}, "values": {"formation_energy_eV_per_atom": -0.547, "energy_above_hull_meV_per_atom": 33, "cohesive_energy_eV_per_atom": 3.81, "band_gap_eV": 0.0, "states_at_fermi_level_per_eV_per_atom": 0.39, "unenhanced_sommerfeld_coefficient_mJ_per_K2_per_mol_of_atoms": 0.92, "density_g_per_cm3": 10.77, "volume_Å3_per_atom": 22.47, "magnetic_order": "none", "formation_energy_with_spin_orbit_eV_per_atom": -0.551, "band_gap_with_spin_orbit_eV": 0.0, "states_at_fermi_level_with_spin_orbit_per_eV_per_atom": 0.37, "dimensions_of_bonding": 3, "is_polar": false, "nearest_neighbours_Å": {"Au–Si": 2.37, "Au–Ge": 2.48, "Sr–Au": 3.32}, "neighbours": {"Sr": "12 Au at 3.32 to 3.56 Å, 1 Si at 3.37 Å and 1 Ge at 3.39 Å", "Au1": "1 Si at 2.48 Å, 1 Ge at 2.56 Å (Si–Au–Ge 176°), 4 Au (2 at 2.95 and 2 at 2.96 Å) and 4 Sr (2 at 3.48, 1 at 3.52 and 1 at 3.55 Å)", "Au2": "1 Si at 2.37 Å, 3 Au (1 at 2.76 and 2 at 2.96 Å), 1 Ge at 2.77 Å and 4 Sr (2 at 3.36 and 2 at 3.56 Å) [1 more Au at 3.36 Å]", "Au3": "1 Ge at 2.48 Å, 1 Si at 2.59 Å, 3 Au (1 at 2.82 and 2 at 2.95 Å) and 4 Sr (2 at 3.32 and 2 at 3.50 Å) [1 more Au at 3.36 Å]", "Ge": "6 Au (2 at 2.48, 2 at 2.56 and 2 at 2.77 Å) and 2 Sr at 3.39 Å", "Si": "6 Au (2 at 2.37, 2 at 2.48 and 2 at 2.59 Å) and 2 Sr at 3.37 Å"}, "lowest_mixture_of_other_formulas": [{"formula": "SrAu3Ge", "space_group": "P4/nmm", "share_of_atoms": 0.5, "formation_energy_eV_per_atom": -0.554, "structure_is_from": "the Materials Project"}, {"formula": "SrAu3Si", "space_group": "P4/nmm", "share_of_atoms": 0.5, "formation_energy_eV_per_atom": -0.606, "structure_is_by_analogy": true}], "energy_above_that_mixture_meV_per_atom": 33}, "notes_on_the_results": {"notes": ["No lower state came from starting with parallel spins."]}, "run_times": {"relaxation_and_ground_state": ["The learned potential PET-MAD, first guess at the structure, which DFT may not use (20 atoms): 8 s on 4 vCPUs (AMD EPYC).", "r²SCAN single point, 2 runs (20 atoms): 32 s (72 k-points, light settings) and 40 s (24 k-points, spin-polarised) on 4 vCPUs (Intel Xeon).", "r²SCAN single point, 3 runs (20 atoms): from 14 s (72 k-points, spin-polarised, light settings) to 25 s (200 k-points) on 16 vCPUs (Intel Xeon), summing to 63 s.", "r²SCAN relaxation (20 atoms, 96 k-points, 6 steps): 17 s on 16 vCPUs (Intel Xeon).", "r²SCAN single point with band energies (20 atoms, 96 k-points, bands at 116 k-points): 44 s on 16 vCPUs (Intel Xeon).", "r²SCAN single point with density of states (20 atoms, 54 k-points, 432-point k-mesh for the density of states): 34 s on 16 vCPUs (Intel Xeon).", "r²SCAN+SOC single point with density of states (20 atoms, 54 k-points, 432-point k-mesh for the density of states): 92 s on 16 vCPUs (Intel Xeon).", "Together these used 72 vCPU-minutes."]}}